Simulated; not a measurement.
{"formula": "CoP", "space_group": "Cmc2_1", "property": "magnetic ground state among collinear orders", "method": {"name": "r²SCAN", "program": "dft", "known_error": "On metals of V to Ni other than oxides and halides in our tests, it told rightly whether a magnet has a net moment or is an antiferromagnet in 82 of 96, made strong magnets' net moments 14% too large on average, and gave moments to 13 of 22 that have no magnetic order. Its competing phases and elements may have used any of our builds. Put on one zero, their energies agreed within 0.13 meV per atom in nine of ten, but about one magnetic run in fifty ended in another state."}, "notes": ["r²SCAN puts the magnetic metals Cr, Fe and Co too low in energy beside many of their compounds, so one that has been made can seem unstable, most of all where that element is among its competing phases."], "structure": {"cell": {"a": 9.756, "b": 5.799, "c": 4.944}, "sites": [["Co", "4a", 0, 0.0408, 0], ["Co", "8b", 0.1395, 0.4438, 0.0316], ["P", "4a", 0, 0.3067, 0.3269], ["P", "8b", 0.1651, 0.1866, 0.7002]], "relaxed_in": "r²SCAN", "starting_structure": "a guess, made by putting other elements into another crystal's structure, and relaxing or resizing it with learned potentials"}, "values": {"magnetic_order": "none", "kind_of_order_is_decided_in_this_method": true, "net_moment_μB_per_formula_unit": 0.0}, "ground_state": {"method": "r²SCAN", "program": "dft", "energy_above_hull_meV_per_atom": 42}, "notes_on_the_results": {"notes": ["The crystal lies 42 meV per atom above another structure of this formula, a measured one (COD 9008928) in space group Pnma.", "No lower state came from starting with parallel or opposed spins. The first, coarse run had moments, which died in the relaxation."]}}